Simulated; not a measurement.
{"formula": "Mo2NiB2", "space_group": "P4/mbm", "property": "Bader charges", "method": {"name": "r²SCAN, with Bader's analysis of the density", "program": "our DFT code", "known_error": "In our tests on over 100 crystals, our DFT code's and VASP's mean charges of an element differed by 0.01 e in the median, and by about 0.3 e at most, in perchlorates, where our DFT code's match a calculation with all the electrons."}, "notes": ["A Bader charge is not an oxidation state: in a salt it's usually smaller, and in an alloy it also counts how the atoms share the space.", "Our own script averages the atoms' charges, and gives any maximum of the density on a bond between two like atoms of a non-metal or metalloid to those atoms.", "Electrons between the atoms, as in an electride, count as an atom's unless the density has a maximum there."], "values": {"mean_charges_e": {"Mo": 0.87, "Ni": -0.16, "B": -0.79}, "mean_basin_volumes_Å3": {"Mo": 12.2, "Ni": 10.4, "B": 8.3}}, "structure": {"cell": {"a": 5.673, "c": 3.192}, "sites": [["Mo", "4g", 0.1784, 0.6784, 0], ["Ni", "2b", 0, 0, 0.5], ["B", "4h", 0.3877, 0.8877, 0.5]], "relaxed_in": "r²SCAN", "starting_structure": "a calculated one from the Alexandria database"}, "ground_state": {"method": "r²SCAN", "program": "our DFT code", "energy_above_hull_meV_per_atom": 65, "magnetic_order": "none"}, "notes_on_the_results": {"notes": ["The remaining notes are on the crystal's structure and ground state.", "The crystal lies 65 meV per atom above another structure of this formula, a measured one (COD 1510766) in space group Immm."]}, "run_times": {"this_property": ["Our DFT code, r²SCAN single point with Bader charges (10 atoms, 792 k-points): 41 s on 4 vCPUs (Intel Xeon)."]}}